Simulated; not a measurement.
{"formula": "HgP2", "space_group": "P-3m1", "property": "quasiparticle band gap", "method": {"name": "G₀W₀ from HSE06, without phonons or spin–orbit coupling, but for the values that name the coupling", "program": "dft"}, "notes": ["For the gap with spin–orbit coupling, each band edge is moved as the coupling moves it in r²SCAN.", "The DFT code gives the quasiparticle levels, and our own scripts extrapolate them in plane waves and k-points and interpolate them onto a denser mesh of k-points."], "caution": "Some of these results are doubtful; see the notes after them.", "structure": {"cell": {"a": 3.263, "c": 7.433}, "sites": [["Hg", "1a", 0, 0, 0], ["P", "2d", "1/3", "2/3", 0.4174]], "relaxed_in": "r²SCAN+rVV10", "starting_structure": "a calculated one from the Alexandria database"}, "values": {"band_gap_eV": 0.52, "gap_type": "indirect", "valence_top_at": "K", "conduction_bottom_at": "M", "least_direct_gap_eV": 0.94, "least_direct_gap_at": "K", "numerical_error_eV": 0.07, "quasiparticle_weight_at_valence_top": 0.78, "quasiparticle_weight_at_conduction_bottom": 0.79, "gap_between_the_same_states_in_HSE06_eV": 0.14, "gap_between_the_same_states_with_bare_exchange_eV": 2.5, "band_gap_with_spin_orbit_eV": 0.43, "least_direct_gap_with_spin_orbit_eV": 0.91}, "ground_state": {"method": "r²SCAN+rVV10", "program": "dft", "energy_above_hull_meV_per_atom": 43, "band_gap_eV": 0.25, "band_gap_with_spin_orbit_eV": 0.15, "magnetic_order": "none"}, "notes_on_the_results": {"notes": ["On 576 k-points, with the screening and the empty bands cut off at 100 eV, G₀W₀'s gap is an unconverged 0.28 eV. Extrapolating the mesh, from 243 and 576 points, changes that by +0.02 eV. Extrapolating the basis, by runs with harder PAW files and cutoffs of up to 400 eV on a coarser mesh, and by a remainder that is fitted to higher cutoffs in small cells, changes it by +0.23 eV. The numerical error is about ±0.07 eV, mostly from the basis.", "A gap as narrow as HSE06's screens too strongly, and one step of GW from it is unreliable.", "The remaining notes are on the crystal's structure and ground state.", "Another structure of this formula, one built by analogy with a form of CdP₂, in space group Pna2_1, lies 39 meV per atom below the crystal."], "on_the_method": {"known_error": "We have no test from so narrow a gap in HSE06, and in our tests on six crystals whose gaps in r²SCAN are too narrow to start from, G₀W₀ from HSE06 without spin–orbit coupling was 0.1 to 0.5 eV wider than the measured gap."}}, "run_times": {"this_property": ["G₀W₀@HSE06 quasiparticle energies with their ground state, 2 runs (3 atoms, 171 bands, 100 eV screening cutoff): 9 s (9 k-points) and 24 s (72 k-points) on 4 vCPUs (Intel Xeon).", "G₀W₀@HSE06 quasiparticle energies with their ground state, 4 runs (3 atoms): from 6 s (9 k-points, 668 bands, 260 eV screening cutoff) to 17 s (243 k-points, 171 bands, 100 eV screening cutoff) on 16 vCPUs (Intel Xeon), summing to 46 s.", "G₀W₀@HSE06 quasiparticle energies with their ground state (3 atoms, 576 k-points, 171 bands, 100 eV screening cutoff): 38 s on 60 vCPUs (Intel Xeon).", "r²SCAN+rVV10 single point with band energies (3 atoms, 450 k-points, bands at 90 k-points): 8 s on 4 vCPUs (Intel Xeon).", "r²SCAN single point, 2 runs (3 atoms): 4 s (144 k-points) and 5 s (576 k-points) on 4 vCPUs (AMD EPYC).", "r²SCAN single point with band energies, 2 runs (3 atoms, 450 k-points): 6 s (bands at 42 k-points) and 8 s (bands at 207 k-points) on 4 vCPUs (AMD EPYC).", "r²SCAN+SOC single point with band energies (3 atoms, 243 k-points, with a search for the band edges over many further k-points): 11 s on 4 vCPUs (Intel Xeon).", "Together these used 55 vCPU-minutes."]}}